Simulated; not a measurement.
{"formula": "CaHfO3", "space_group": "Cmcm", "property": "electronic permittivity and Born charges", "method": {"name": "HSE06 perturbation theory, with the ions held, on the structure from r²SCAN", "program": "dft", "known_error": "In our tests of HSE06 on 19 crystals without moments, the electronic permittivity was typically 2% from the measured one, and at worst 35% too low."}, "notes": ["The indices and the reflectance, at normal incidence, hold well below the gap and above the vibrations, and the polarisability is by Clausius and Mossotti's relation. A single permittivity is a mean over directions, and the single index and the reflectance follow from the mean electronic permittivity. The principal indices are listed lowest first, and the birefringence is their spread.", "Tensors have x along a and y in the plane of a and b, and a Born tensor is that of the atom at its site's listed position, with a row for each direction of the field. An element's sites are numbered in the structure's order.", "The values leave out spin–orbit coupling.", "The remaining notes are on the crystal's structure and ground state.", "The gap in r²SCAN is typically 20 to 30% too narrow, by our tests."], "caution": "Some of these results are doubtful; see the notes after them.", "values": {"electronic_permittivity": 3.85, "refractive_index": 1.96, "principal_refractive_indices": [1.957, 1.96, 1.972], "birefringence": 0.015, "reflectance_below_the_gap": 0.106, "electronic_polarisability_Å3_per_formula_unit": 7.49, "electronic_permittivity_tensor": [[3.84, 0, 0], [0, 3.89, 0], [0, 0, 3.83]], "born_charges_e": [{"site": "Ca1", "mean": 2.48, "tensor": [[2.51, 0, 0], [0, 2.32, 0], [0, 0, 2.6]]}, {"site": "Ca2", "mean": 2.46, "tensor": [[2.15, 0, 0], [0, 2.77, 0], [0, 0, 2.45]]}, {"site": "Hf", "mean": 5.42, "tensor": [[5.48, -0.32, 0.17], [0.38, 5.44, -0.03], [-0.47, 0.01, 5.34]]}, {"site": "O1", "mean": -2.64, "tensor": [[-1.86, 0, 0], [0, -4.23, 0.01], [0, -0.04, -1.83]]}, {"site": "O2", "mean": -2.62, "tensor": [[-4.1, 0, 0], [0, -1.92, -0.17], [0, -0.18, -1.85]]}, {"site": "O3", "mean": -2.63, "tensor": [[-1.85, 0.08, 0], [0.01, -1.84, 0], [0, 0, -4.19]]}]}, "structure": {"cell": {"a": 7.967, "b": 8.032, "c": 8.041}, "sites": [["Ca", "4c", 0, 0.0071, 0.25], ["Ca", "4c", 0, 0.4819, 0.25], ["Hf", "8d", 0.25, 0.25, 0], ["O", "8e", 0.1864, 0, 0], ["O", "8f", 0, 0.3088, 0.5521], ["O", "8g", 0.1904, 0.2582, 0.25]], "relaxed_in": "r²SCAN", "starting_structure": "a calculated one from the Alexandria database"}, "ground_state": {"method": "r²SCAN", "program": "dft", "energy_above_hull_meV_per_atom": 32, "magnetic_order": "none"}, "notes_on_the_results": {"notes": ["Those differ slightly, which adds to the error of any difference between the runs, and can by itself fail a check.", "The field's k-mesh was a little too coarse. So HSE06's response is corrected by two thirds of the change that r²SCAN shows from that mesh to a converged one, since HSE06's electronic permittivity changed by about that share in our tests. Uncorrected, the mean electronic permittivity is 3.83.", "The structure's stability wasn't tested in HSE06. In r²SCAN a vibration at Γ is imaginary, at 114i cm⁻¹.", "The remaining notes are on the crystal's structure and ground state.", "The crystal lies 32 meV per atom above another structure of this formula, one from the Materials Project in space group Pnma."]}, "run_times": {"this_property": ["HSE06 single point (20 atoms, 16 k-points): 21 s on 16 vCPUs (Intel Xeon).", "HSE06 DFPT permittivity and Born charges with their ground state (20 atoms, 16 k-points): 6.8 min on 16 vCPUs (AMD EPYC).", "r²SCAN DFPT permittivity and Born charges with their ground state (20 atoms, 16 k-points): 86 s on 16 vCPUs (Intel Xeon).", "r²SCAN DFPT permittivity and Born charges with their ground state (20 atoms, 32 k-points, further k-points of its own for the field's response): 27 s on 16 vCPUs (Intel Xeon).", "Together these used 2.4 vCPU-hours."]}}